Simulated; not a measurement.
{"formula": "LiNiPdF6", "space_group": "P4_2nm", "property": "altermagnetism and spin splitting", "method": {"name": "r²SCAN+U (U = 2.4 eV on Ni)", "program": "dft", "known_error": "Its classing of a given order agreed with a second analysis for all 137 antiferromagnets in our tests, so it is as sure as the calculated order and structure."}, "notes": ["These values belong to the calculated collinear order, which may well not be the real one, and another order would have others.", "The remaining notes are on the crystal's structure and ground state.", "r²SCAN+U can choose the wrong magnetic order, or give one to a crystal that really has none."], "caution": "The crystal's structure or ground state is in some doubt; see the notes after the results.", "structure": {"cell": {"a": 4.635, "c": 9.433}, "sites": [["Li", "2a", 0, 0, 0], ["Ni", "2a", 0, 0, 0.3357], ["Pd", "2a", 0, 0, 0.6695], ["F", "4c", 0.1975, 0.1975, 0.4981], ["F", "4c", 0.1999, 0.1999, 0.8381], ["F", "4c", 0.1983, 0.1983, 0.1704]], "relaxed_in": "r²SCAN+U (U = 2.4 eV on Ni)", "starting_structure": "a calculated one from the Alexandria database"}, "values": {"is_altermagnet": false, "largest_spin_moment_within_a_sphere_μB": 1.72, "best_other_order_less_best_altermagnet_meV_per_magnetic_atom": -2.6}, "ground_state": {"method": "r²SCAN+U", "program": "dft", "energy_above_hull_meV_per_atom": 23, "magnetic_order": "antiferromagnetic"}, "notes_on_the_results": {"notes": ["In the calculated order, spins are opposed in all of the Ni–Pd pairs at 3.15 Å and in half at 3.63 Å. The real crystal's pattern can be another.", "It isn't an altermagnet, since a translation takes one spin's atoms to the other's, which makes the two spins' bands the same at every k-point. Of the orders that were searched, the best altermagnet lies 2.6 meV per Ni or Pd atom higher.", "The remaining notes are on the crystal's structure and ground state.", "In its magnetic order, a distortion strains the crystal by up to 1.8% and shifts atoms by up to 0.10 Å, which is averaged out in the structure that is given.", "The crystal has moments on Pd, which has no U, and in our tests on such compounds the gap in r²SCAN+U was typically a third of HSE06's."]}}